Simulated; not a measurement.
{"formula": "NaCu2CmF8", "space_group": "I422", "property": "relaxed structure and formation energy", "method": {"name": "r²SCAN", "program": "dft", "known_error": "On compounds of Pa to Cm in our tests, with or without rVV10, it missed over 50 measured formation enthalpies by 0.07 to 0.08 eV per atom and 147 volumes by 2.2% on average."}, "notes": ["DFT took every step of the relaxation. No distortion of lower symmetry was looked for, except any that an order of spins or orbitals brings, so the crystal may be unstable against one.", "The values with spin–orbit coupling rest on a further run, with no atom moved and the spins started along c. All the others leave it out. With Pa to Cm we haven't tested the coupling's effect on the formation energy against measurement, and it can differ much between functionals and between programs.", "The hull is built from a list of measured and predicted phases of these elements, in the same method. Most of those were relaxed by a learned potential and then loosely by DFT, which in a few left the potential's cell as it was.", "In our tests the cohesive energies of 22 transition metals missed by 0.4 eV per atom on average, and a compound carries its elements' errors in proportion.", "In our tests the cohesive energies of Th to Cm missed by up to 1 eV per atom.", "The density takes Cm's mass number as 247.", "Our list of phases has no other structure of this formula, so none was compared.", "Nearly all the compounds of Cm from which the hull is built are copies of like elements' compounds, so a missing competing phase is likelier than usual.", "Curium has no stable isotope, so this crystal is radioactive.", "With spin–orbit coupling a gap in r²SCAN is usually too narrow, so it needn't be nearer the real one than the gap without.", "r²SCAN can choose the wrong magnetic order, or give one to a crystal that really has none."], "caution": "Some of these results are doubtful; see the notes after them.", "structure": {"cell": {"a": 5.443, "c": 10.421}, "sites": [["Na", "2a", 0, 0, 0], ["Cu", "4d", 0, 0.5, 0.25], ["Cm", "2b", 0, 0, 0.5], ["F", "16k", 0.1723, 0.3189, 0.6237]], "relaxed_in": "r²SCAN", "before_relaxation": {"source": "a calculated one, made by putting other elements into a structure from the Materials Project or the Crystallography Open Database, with its cell estimated from like compounds, by learned potentials and a fit to DFT's volumes", "space_group": "I422", "cell": {"a": 5.436, "c": 10.35}, "sites": [["Na", "2a", 0, 0, 0], ["Cu", "4d", 0, 0.5, 0.25], ["Cm", "2b", 0, 0, 0.5], ["F", "16k", 0.1696, 0.3184, 0.6231]]}}, "values": {"formation_energy_eV_per_atom": -2.849, "energy_above_hull_meV_per_atom": 0, "cohesive_energy_eV_per_atom": 4.49, "band_gap_eV": 1.81, "gap_is_direct": false, "least_direct_gap_eV": 1.89, "density_g_per_cm3": 5.91, "volume_Å3_per_atom": 12.86, "magnetic_order": "ferrimagnetic", "kind_of_order_is_decided_in_this_method": true, "net_moment_μB_per_formula_unit": 5.0, "formation_energy_with_spin_orbit_eV_per_atom": -2.841, "band_gap_with_spin_orbit_eV": 1.21, "dimensions_of_bonding": 3, "is_polar": false, "nearest_neighbours_Å": {"Cu–F": 1.89, "Cm–F": 2.36, "Na–F": 2.41}, "neighbours": {"Na": "8 F at 2.41 Å", "Cu": "4 F at 1.89 Å [CuF₄ square]", "Cm": "8 F at 2.36 Å [CmF₈ square antiprism]", "F": "1 Cu at 1.89 Å, 1 Cm at 2.36 Å and 1 Na at 2.41 Å"}, "shortest_distances_of_other_pairs_Å": {"Na–Cu": 3.77, "Cu–Cm": 3.77, "Na–Cm": 3.85, "Cu–Cu": 3.85}, "lowest_mixture_of_other_formulas": [{"formula": "NaCuF3", "space_group": "P-1", "share_of_atoms": 0.417, "formation_energy_eV_per_atom": -2.317, "structure_is_from": "the Materials Project"}, {"formula": "CmF3", "space_group": "Pnma", "share_of_atoms": 0.333, "formation_energy_eV_per_atom": -4.27, "structure_is_by_analogy": true}, {"formula": "CuF2", "space_group": "P2_1/c", "share_of_atoms": 0.25, "formation_energy_eV_per_atom": -1.833, "structure_is_from": "the Materials Project"}], "energy_above_that_mixture_meV_per_atom": -2}, "notes_on_the_results": {"notes": ["Through its 8 F, Na shares edges with 4 Cm, and corners with 8 Cu. Through its 4 F, Cu shares corners with 4 Na and 4 Cm. Through its 8 F, Cm shares edges with 4 Na, and corners with 8 Cu.", "The formation energy is relative to bcc Na, fcc Cu, antiferromagnetic distorted double hcp Cm and F₂ molecules.", "The relaxed crystal is itself among the listed phases, one built by analogy with a form of NaSmCu₂F₈.", "The band gap is indirect, from Γ to the zone-boundary point k = (0.5, 0.5, 0). Both edges of the gap belong to the majority spin. The least direct gap within one spin lies at the zone-boundary point k = (0.5, 0.5, 0). Here k is in the reciprocal axes of the conventional cell.", "Without a U, the gap in r²SCAN of a compound with moments on an open d shell can be several times too narrow."]}, "run_times": {"relaxation_and_ground_state": ["r²SCAN single point, 12 runs (spin-polarised): from 15 s (12 atoms, 75 k-points) to 50 s (12 atoms, 256 k-points) on 4 vCPUs, summing to 6.0 min.", "r²SCAN single point, 5 runs (24 atoms, spin-polarised): from 42 s (54 k-points, light settings) to 1.7 min (128 k-points) on 16 vCPUs (Intel Xeon), summing to 5.1 min.", "r²SCAN relaxation, 2 runs (12 atoms, 75 k-points, spin-polarised, 6 steps): 54 to 79 s each on 4 vCPUs (AMD EPYC).", "r²SCAN single point with band energies (12 atoms, 256 k-points, bands at 61 k-points, spin-polarised): 34 s on 16 vCPUs (Intel Xeon).", "r²SCAN single point with band energies, 3 runs (12 atoms, spin-polarised): from 26 s (36 k-points, bands at 12 k-points) to 72 s (256 k-points, bands at 18 k-points) on 4 vCPUs, summing to 2.7 min.", "r²SCAN+SOC single point with band energies (12 atoms, 36 k-points, bands at 12 k-points): 77 s on 4 vCPUs (AMD EPYC).", "r²SCAN+SOC single point with band energies (12 atoms, 36 k-points, with a search for the band edges over many further k-points): 3.3 min on 16 vCPUs (Intel Xeon).", "Together these used 3.2 vCPU-hours."]}}